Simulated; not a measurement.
{"formula": "BeInAlSe4", "space_group": "I-4", "property": "band gap", "method": {"name": "HSE06, without phonons or spin–orbit coupling, but for the values that name the coupling", "program": "dft", "known_error": "In our tests on 150 semiconductors to which it gave 1 to 4 eV, HSE06 missed the measured gap by 0.3 eV on average, and was up to about 1 eV too narrow in ionic ones."}, "notes": ["The change that spin–orbit coupling makes to the gap is from HSE06 made self-consistent with it.", "In our tests on 16 gaps under 4 eV, HSE06 with the coupling was 0.2 eV narrower than measured on average, and it can be 1 eV narrower in an ionic crystal."], "values": {"band_gap_eV": 2.61, "gap_type": "direct", "valence_top_at": "Γ", "conduction_bottom_at": "Γ", "least_direct_gap_eV": 2.61, "band_gap_with_spin_orbit_eV": 2.47, "least_direct_gap_with_spin_orbit_eV": 2.47}, "structure": {"cell": {"a": 5.577, "c": 10.839}, "sites": [["Be", "2a", 0, 0, 0], ["In", "2b", 0, 0, 0.5], ["Al", "2c", 0, 0.5, 0.25], ["Se", "8g", 0.2181, 0.2283, 0.869]], "relaxed_in": "r²SCAN", "starting_structure": "a calculated one, made by putting other elements into a structure from the Materials Project or the Crystallography Open Database and relaxing it with the learned potential PET-OMat"}, "ground_state": {"method": "r²SCAN", "program": "dft", "energy_above_hull_meV_per_atom": 4, "band_gap_eV": 2.15, "magnetic_order": "none"}, "run_times": {"this_property": ["HSE06 single point with band energies (7 atoms, 4×4×4 k-mesh, bands at 1 k-point): 21 s on 16 vCPUs (Intel Xeon).", "r²SCAN+SOC single point with band energies (7 atoms, 32 k-points, with a search for the band edges over many further k-points): 25 s on 16 vCPUs (Intel Xeon).", "HSE06+SOC single point (7 atoms, 4×4×4 k-mesh): 4.1 min on 16 vCPUs (Intel Xeon).", "Together these used 78 vCPU-minutes."]}}